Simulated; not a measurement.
{"formula": "NpCl3", "space_group": "P6_3/m", "property": "relaxed structure and formation energy", "method": {"name": "r²SCAN+rVV10", "program": "dft", "known_error": "On compounds of Pa to Cm in our tests, with or without rVV10, it missed over 50 measured formation enthalpies by 0.07 to 0.08 eV per atom and 147 volumes by 2.2% on average."}, "notes": ["A learned potential took the relaxation's first steps, and DFT finished it. No distortion of lower symmetry was looked for, except any that an order of spins or orbitals brings, so the crystal may be unstable against one.", "The values with spin–orbit coupling rest on a further run, with no atom moved and the spins started along c. All the others leave it out. With Pa to Cm we haven't tested the coupling's effect on the formation energy against measurement, and it can differ much between functionals and between programs.", "The hull is built from a list of measured and predicted phases of these elements, in the same method. Most of those were relaxed by a learned potential and then loosely by DFT, which in a few left the potential's cell as it was.", "In our tests the cohesive energies of Th to Cm missed by up to 1 eV per atom.", "The formation energy is relative to α-Np and Cl₂ molecules.", "A partly filled 5f shell has several states in r²SCAN, and a calculation can end in one that is up to 0.1 eV per atom above the lowest, with another gap and another ranking of the magnetic orders.", "The moments on neptunium are the spins alone, without the orbital moment, which opposes the spin and is usually as large or larger. The real moments on neptunium, and their order, may be quite different, or they may vanish.", "Neptunium has no stable isotope, so this crystal is radioactive.", "Its gap is called direct or indirect in the zone of the magnetic cell, which is twice as large as the crystal's primitive cell and folds its bands. r²SCAN puts the filled 5f levels of neptunium too high and the empty ones too low, so the real gap may be much wider than r²SCAN's, as it was by 1.5 to 2 eV in our tests of three dioxides.", "With spin–orbit coupling a gap in r²SCAN+rVV10 is usually too narrow, so it needn't be nearer the real one than the gap without.", "r²SCAN+rVV10 can choose the wrong magnetic order, or give one to a crystal that really has none."], "caution": "Some of these results are doubtful; see the notes after them.", "structure": {"cell": {"a": 7.391, "c": 4.268}, "sites": [["Np", "2c", "1/3", "2/3", 0.25], ["Cl", "6h", 0.386, 0.0849, 0.25]], "relaxed_in": "r²SCAN+rVV10", "before_relaxation": {"source": "a measured one from the Crystallography Open Database", "space_group": "P6_3/m", "cell": {"a": 7.405, "c": 4.273}, "sites": [["Np", "2c", "1/3", "2/3", 0.25], ["Cl", "6h", 0.375, 0.083, 0.25]]}}, "values": {"formation_energy_eV_per_atom": -2.534, "energy_above_hull_meV_per_atom": 0, "cohesive_energy_eV_per_atom": 4.75, "band_gap_eV": 1.96, "gap_is_direct": true, "least_direct_gap_eV": 1.96, "density_g_per_cm3": 5.65, "volume_Å3_per_atom": 25.24, "magnetic_order": "antiferromagnetic", "kind_of_order_is_decided_in_this_method": true, "net_moment_μB_per_formula_unit": 0.0, "formation_energy_with_spin_orbit_eV_per_atom": -2.469, "band_gap_with_spin_orbit_eV": 1.72, "dimensions_of_bonding": 3, "is_polar": false, "nearest_neighbours_Å": {"Np–Cl": 2.9}, "neighbours": {"Np": "9 Cl (6 at 2.90 and 3 at 2.92 Å) [NpCl₉ tricapped trigonal prism]", "Cl": "3 Np (2 at 2.90 and 1 at 2.92 Å)"}, "lowest_mixture_of_other_formulas": [{"formula": "NpCl4", "space_group": "I4_1/a", "share_of_atoms": 0.833, "formation_energy_eV_per_atom": -2.186, "structure_is_by_analogy": true}, {"formula": "NpCl", "space_group": "R-3m", "share_of_atoms": 0.167, "formation_energy_eV_per_atom": -1.545, "structure_is_from": "Alexandria"}], "energy_above_that_mixture_meV_per_atom": -455}, "measured": ["Measured at an unlisted temperature: a = 7.405 Å and c = 4.273 Å (Nat. Nucl. Energy Ser. Div. Iv. Sec. B 14, 1473, 1949; COD 1536866). The relaxed volume is 0.5% smaller. In the measured cell, the relaxed fractional coordinates put every atom within 0.08 Å of its measured place.", "Measurements find no magnetic order, down to 2.7 K, from the magnetic susceptibility (Jones et al., The Journal of Chemical Physics, 1974).", "Measured: density 5.58 g/cm³ (given as specific gravity).", "Measured: density 5.58 g/cm³.", "Measured: formation enthalpy -904 kJ/mol (hexagonal, 298 K).", "Measured: formation enthalpy -904.3 kJ/mol (298 K).", "Measured: volume 25.36 Å³/atom (diffraction)."], "notes_on_the_results": {"notes": ["Through its 9 Cl, Np shares faces with 2 Np, and edges with 6 Np.", "The NpCl₄ in the mixture lies 5 meV per atom below a measured form, which is in space group I4_1/amd (COD 4031207).", "An estimate puts this formula's other structure higher. It rests on a stored DFT result in the DFT code's r²SCAN, shifted by a fit to the scale of the DFT code's r²SCAN+rVV10. Only the shift depends on a structure that a learned potential relaxed. The nearest is in space group Cmcm, and is estimated to lie about 70 meV per atom higher.", "The relaxed crystal is itself among the listed phases, one from the Materials Project, and the Materials Project or the COD lists a sample in its space group.", "In its magnetic order, a distortion shifts atoms by up to 0.03 Å, which is averaged out in the structure that is given."]}, "run_times": {"relaxation_and_ground_state": ["r²SCAN+rVV10 single point, 7 runs (spin-polarised): from 13 s (8 atoms, 54 k-points, light settings) to 62 s (16 atoms, 3×3×3 k-mesh, light settings) on 4 vCPUs (AMD EPYC), summing to 3.7 min.", "r²SCAN+rVV10 single point, 4 runs (16 atoms, spin-polarised): from 20 s (48 k-points, light settings) to 37 s (5×5×5 k-mesh) on 16 vCPUs (AMD EPYC), summing to 1.9 min.", "r²SCAN+rVV10 relaxation (8 atoms, 54 k-points, spin-polarised, 6 steps): 97 s on 4 vCPUs (AMD EPYC).", "r²SCAN+rVV10 relaxation (16 atoms, 3×3×3 k-mesh, spin-polarised, 6 steps): 1.7 min on 16 vCPUs (AMD EPYC).", "r²SCAN+rVV10 single point with band energies, 3 runs (16 atoms, spin-polarised): from 39 s (5×5×5 k-mesh, bands at 49 k-points) to 46 s (18 k-points, bands at 11 k-points) on 16 vCPUs, summing to 2.1 min.", "r²SCAN+rVV10+SOC single point with band energies, 2 runs (16 atoms, 18 k-points): 2.5 min (bands at 11 k-points) and 7.5 min (with a search for the band edges over many further k-points) on 16 vCPUs (AMD EPYC).", "Together these used 4.6 vCPU-hours."]}}